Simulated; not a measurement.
{"formula": "TaNbGaC", "space_group": "P6_3mc", "property": "surface energy and work function", "of": {"face": "(1 0 -1 0)", "termination": "Ga (out of TaNbGa), with TaNb (out of TaNbGa) at 0.90 Å and 2 C at 1.80 Å beneath it as cut"}, "method": {"name": "r²SCAN on a slab", "program": "dft", "known_error": "In our r²SCAN tests, work functions were 0.2 eV too low on average and up to 0.7 (37 faces of 16 crystals), and five elements' mean surface energies within 21% of measurement; compounds' are untested."}, "notes": ["The surface stress is rough: in our test on one face of a metal, it went from 0.8 to 1.9 N/m with the mesh and the thickness.", "The cut isn't flat, but goes round some atoms.", "The cut breaks 9.4 Ga–Ga (3.12 Å), 9.4 Nb–Nb (3.12 Å), 9.4 Ta–Nb (3.04 Å), 9.4 Ta–Ta (3.12 Å), 4.7 Nb–C (2.19 Å), 4.7 Nb–Ga (2.82 Å), 4.7 Ta–C (2.17 Å) and 4.7 Ta–Ga (2.82 Å) bonds per nm², for the two new faces together.", "The slab is bare and stoichiometric. A learned potential (PET-OMat) chose its cut and starting positions, from which r²SCAN relaxed it. A reconstruction may have been missed, and no other thickness was tried.", "The values leave out spin–orbit coupling."], "structure": {"cell": {"a": 3.121, "c": 13.567}, "sites": [["Ta", "2b", "1/3", "2/3", 0], ["Nb", "2b", "1/3", "2/3", 0.3191], ["Ga", "2b", "1/3", "2/3", 0.6594], ["C", "2a", 0, 0, 0.4109]], "relaxed_in": "r²SCAN", "starting_structure": "a calculated one from the Open Quantum Materials Database", "slab": {"atoms": 32, "thickness_A": 10.8, "surface_cell": {"a": 3.12, "b": 13.57, "gamma": 90.0}}}, "values": {"surface_energy_J_per_m2": 2.04, "work_function_eV": 4.04, "tensile_surface_stress_averaged_over_directions_N_per_m": 1.8, "outer_atoms_move_out_from_slab_middle_A": {"Ga": -0.16}}, "ground_state": {"method": "r²SCAN", "program": "dft", "energy_above_hull_meV_per_atom": 9, "magnetic_order": "none"}, "run_times": {"this_property": ["The learned potential PET-OMat, first guess at the structure, which DFT may not use (8 atoms): 9 s on 4 vCPUs (Intel Xeon).", "The learned potential PET-OMat, screening and relaxations of candidate slabs, 3 runs (at most 112 atoms): from 28 s (1 face) to 4.6 min (13 faces) on 16 vCPUs (AMD EPYC), summing to 6.0 min.", "r²SCAN relaxation in a fixed cell, 3 runs (32 atoms, 36 k-points, cell with vacuum): from 48 s to 2.0 min (both of those: 6 steps) on 16 vCPUs, summing to 4.4 min.", "r²SCAN relaxation in a fixed cell (8 atoms, 144 k-points, cell with vacuum, 5 steps): 12 s on 4 vCPUs (AMD EPYC).", "r²SCAN single point, 3 runs (32 atoms, 72 k-points, cell with vacuum): 42 to 88 s each on 16 vCPUs, summing to 2.9 min.", "r²SCAN single point, 4 runs (8 atoms): from 12 s (324 k-points, cell with vacuum) to 2.0 min (1,800 k-points) on 4 vCPUs (AMD EPYC), summing to 3.8 min.", "Together these used 3.8 vCPU-hours.", "These runs were for 4 cuts of its faces together."]}}